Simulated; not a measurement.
{"formula": "LiMg(NH3)2(BH4)3", "space_group": "P6_3/m", "property": "relaxed structure and formation energy", "method": {"name": "r²SCAN", "program": "dft", "known_error": "On compounds other than oxides and halides in our tests, it missed measured formation enthalpies by 0.06 eV per atom and volumes by 1.6% on average. Its competing phases and elements may have used one too. Put on one zero, their energies agreed within 0.13 meV per atom in nine of ten, but about one magnetic run in fifty ended in another state."}, "notes": ["The hull is built from a list of measured and predicted phases of these elements, in the same method. Most of those were relaxed by a learned potential and then loosely by DFT, which in a few left the potential's cell as it was.", "The formation energy leaves out zero-point energy, which matters with so much hydrogen, and in our tests those of compounds rich in N–H bonds lay 0.06 to 0.19 eV per atom below their measured enthalpies.", "A label such as H1 counts that element's sites, in the structure's order.", "The formation energy is relative to bcc Li, hcp Mg, α-rhombohedral B, N₂ molecules and H₂ molecules.", "The gap in r²SCAN is typically 20 to 30% too narrow, by our tests."], "values": {"formation_energy_eV_per_atom": -0.346, "energy_above_hull_meV_per_atom": 0, "cohesive_energy_eV_per_atom": 3.29, "band_gap_eV": 6.99, "gap_is_direct": true, "least_direct_gap_eV": 6.99, "density_g_per_cm3": 0.89, "volume_Å3_per_atom": 8.22, "magnetic_order": "none", "dimensions_of_bonding": 3, "is_polar": false, "nearest_neighbours_Å": {"N–H": 1.02, "B–H": 1.22, "Li–H": 1.98, "Mg–H": 2.1}, "neighbours": {"Li": "6 H at 1.98 Å [LiH₆ octahedron, angles 81 to 99°]", "Mg": "6 H (3 at 2.10 and 3 at 2.13 Å) and 2 N at 2.12 Å (N–Mg–N 180°) [MgH₆N₂ hexagonal bipyramid]", "B": "4 H (3 at 1.22 and 1 at 1.23 Å)", "N": "3 H at 1.02 Å and 1 Mg at 2.12 Å", "H1 and H2": "1 B at 1.22 to 1.23 Å and 1 Mg at 2.10 to 2.13 Å", "H3": "1 B at 1.22 Å and 1 Li at 1.98 Å", "H4": "1 N at 1.02 Å"}, "shortest_distances_of_other_pairs_Å": {"Li–Li": 3.92}, "lowest_mixture_of_other_formulas": [{"formula": "H2", "share_of_atoms": 0.48}, {"formula": "LiBH4", "space_group": "Pnma", "share_of_atoms": 0.24, "formation_energy_eV_per_atom": -0.373, "structure_is_from": "the Materials Project"}, {"formula": "BN", "space_group": "P6_3/mmc", "share_of_atoms": 0.16, "formation_energy_eV_per_atom": -1.379, "structure_is_from": "the Materials Project"}, {"formula": "MgH2", "space_group": "P4_2/mnm", "share_of_atoms": 0.12, "formation_energy_eV_per_atom": -0.265, "structure_is_from": "the Materials Project"}], "energy_above_that_mixture_meV_per_atom": -4}, "structure": {"cell": {"a": 7.778, "c": 7.845}, "sites": [["Li", "2b", 0, 0, 0], ["Mg", "2c", "1/3", "2/3", 0.25], ["B", "6h", 0.0567, 0.3061, 0.25], ["N", "4f", "1/3", "2/3", 0.5205], ["H", "6h", 0.0313, 0.4496, 0.25], ["H", "6h", 0.1247, 0.7674, 0.25], ["H", "12i", 0.0221, 0.7881, 0.6216], ["H", "12i", 0.227, 0.6921, 0.5698]], "relaxed_in": "r²SCAN", "before_relaxation": {"source": "a calculated one from the Open Quantum Materials Database", "space_group": "P6_3", "cell": {"a": 7.661, "c": 7.812}, "sites": [["Li", "2a", 0, 0, 0], ["Mg", "2b", "1/3", "2/3", 0.2306], ["B", "6c", 0.049, 0.3045, 0.2369], ["N", "2b", "1/3", "2/3", 0.501], ["N", "2b", "1/3", "2/3", 0.9603], ["H", "6c", 0.0162, 0.7822, 0.873], ["H", "6c", 0.026, 0.4525, 0.2363], ["H", "6c", 0.0457, 0.7995, 0.6151], ["H", "6c", 0.1263, 0.7728, 0.2226], ["H", "6c", 0.2173, 0.6818, 0.9105], ["H", "6c", 0.2261, 0.6955, 0.551]]}}, "notes_on_the_results": {"notes": ["DFT reaches this structure both by itself and after a learned potential has taken the relaxation's first steps. No distortion of lower symmetry was looked for, except any that an order of spins or orbitals brings, so the crystal may be unstable against one.", "The crystal's relaxation began in space group P6_3 with 50 atoms in the primitive cell, and ended within 0.03 Å of the higher symmetry of space group P6_3/m.", "No other structure of this formula was found to lie lower.", "No moments survive from a start with parallel spins.", "The band gap is direct, at Γ."]}, "run_times": {"relaxation_and_ground_state": ["The learned potential PET-MAD, first guess at the structure, which DFT may not use (50 atoms): 17 s on 4 vCPUs (AMD EPYC).", "r²SCAN single point, 2 runs (50 atoms, 3×3×3 k-mesh, spin-polarised): 7 to 8 s each on 16 vCPUs (AMD EPYC).", "r²SCAN relaxation, 4 runs (50 atoms): from 9 s (3×3×3 k-mesh, 7 steps) to 11 s (5×5×5 k-mesh, 2 steps) on 16 vCPUs (AMD EPYC), summing to 39 s.", "r²SCAN single point with band energies (50 atoms, 3×3×3 k-mesh, bands at 40 k-points): 11 s on 16 vCPUs (AMD EPYC).", "r²SCAN single point with band energies (50 atoms, 3×3×3 k-mesh, bands at 3 k-points): 13 s on 4 vCPUs (AMD EPYC).", "Together these used 19 vCPU-minutes."]}}